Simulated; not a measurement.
{"formula": "HfTaN", "space_group": "P3m1", "property": "band gap", "method": {"name": "HSE06, without phonons or spin–orbit coupling, but for the values that name the coupling", "program": "dft", "known_error": "In our tests HSE06 closed several narrow gaps, of up to 0.3 eV, and an optical one of 0.75 eV. A zero can also be false where the real crystal has a lower symmetry."}, "notes": ["The calculation keeps the crystal's symmetry, so it could miss a gap that needs orbitals or charges to order, or atoms to pair."], "caution": "The crystal's structure or ground state is in some doubt; see the notes after the results.", "values": {"band_gap_eV": 0.0, "band_gap_with_spin_orbit_eV": 0.0}, "structure": {"cell": {"a": 3.139, "c": 5.014}, "sites": [["Hf", "1a", 0, 0, 0], ["Ta", "1b", "1/3", "2/3", 0.4901], ["N", "1c", "2/3", "1/3", 0.7397]], "relaxed_in": "r²SCAN", "starting_structure": "a calculated one from the Alexandria database"}, "ground_state": {"method": "r²SCAN", "program": "dft", "energy_above_hull_meV_per_atom": 78, "band_gap_eV": 0.0, "band_gap_with_spin_orbit_eV": 0.0, "magnetic_order": "none"}, "notes_on_the_results": {"notes": ["When HSE06 is made self-consistent with spin–orbit coupling, there is still no gap.", "The remaining notes are on the crystal's structure and ground state.", "Another structure of this formula, one from Alexandria in space group P4/nmm, lies 31 meV per atom below the crystal."]}, "run_times": {"this_property": ["HSE06 single point with band energies (3 atoms, 450 k-points, bands at 4 k-points): 20 s on 16 vCPUs (AMD EPYC).", "HSE06 single point (3 atoms, 450 k-points): 9 s on 16 vCPUs (AMD EPYC).", "r²SCAN+SOC single point with band energies (3 atoms, 756 k-points, with a search for the band edges over many further k-points): 22 s on 4 vCPUs (AMD EPYC).", "HSE06+SOC single point with band energies (3 atoms, 450 k-points, bands at 3 k-points): 2.2 min on 16 vCPUs (AMD EPYC).", "Together these used 44 vCPU-minutes."]}}